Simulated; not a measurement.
{"formula": "Ba4Ta2O9", "space_group": "C2/c", "property": "orbital make-up of the electronic states", "method": {"name": "r²SCAN, with Löwdin's projections of the states", "program": "our DFT code", "known_error": "In our tests on 61 crystals, our DFT code and VASP agreed within 0.05 eV on a centre and 1 point on a share nine times in ten, but another choice of orbitals often changes a share by 10 to 60% of itself, and typically moves a centre by 0.1 eV, or by 0.3 for an early metal's d and 0.7 for a metal's p."}, "notes": ["Our DFT code projects the states on free atoms' orbitals, made orthogonal by Löwdin's method, and our own script averages over energy, so counts and shares are approximate.", "A shell's centre is the mean energy of the middle 80% of its filled states, over all its element's atoms, and its marks are the means around their 10% and 90% points. Its count includes its share of the bonds, so a formally empty shell has one too.", "What a shell has below the lowest energy that is counted, as in the 2s bands of N, O and F, is left out, so its count can be short.", "Energies are from the valence-band top, and states are counted down to −12 eV, or −17 for Ba 5p. A shell may have gaps between its marks, so its centre is a mean and needn't be a level. Weight in a distant band can pull a mark far out, and the centre too.", "The shares of the highest filled and the lowest empty state are means over any states that are degenerate with them. Those within 0.3 eV can differ, since a flatter band nearby can outweigh that state.", "The rest of the states lies in shells that aren't named, such as most elements' outer s, or in no orbital, as between the atoms. Most metals' empty p shells aren't projected on, so their neighbours' counts and shares take in part of that weight.", "The empty d shell of Ba is projected on for the shares, and not for the counts.", "The d shell of Ba is wide enough to take in part of the neighbours' states, so its weight in the filled states can be too high.", "These states are calculated without spin–orbit coupling, which would split Ba 5p and Ta 5d.", "The remaining notes are on the crystal's structure and ground state.", "In a wide-gap oxide of Ti, V, Nb, Ta, Mo or W, the gap in r²SCAN is typically 0 to 15% below the measured edge of absorption, by our tests."], "caution": "The crystal's structure or ground state is in some doubt; see the notes after the results.", "values": {"filled_shells": {"Ba 5p": {"electrons_per_atom": 5.9, "centre_eV": -10.58, "lower_mark_eV": -11.2, "upper_mark_eV": -9.2}, "Ta 5d": {"electrons_per_atom": 2.5, "centre_eV": -3.04, "lower_mark_eV": -4.3, "upper_mark_eV": -2.2}, "O 2p": {"electrons_per_atom": 5.1, "centre_eV": -1.7, "lower_mark_eV": -3.6, "upper_mark_eV": -0.4}}, "shares_within_0.3_eV_of_the_valence_band_top_percent": {"O 2p": 95, "Ba 5d": 2, "the rest": 3}, "shares_within_0.3_eV_of_the_conduction_band_bottom_percent": {"Ta 5d": 51, "Ba 5d": 36, "O 2p": 8, "the rest": 6}, "shares_of_the_highest_filled_state_percent": {"O 2p": 95, "Ba 5d": 1, "Ta 5d": 1, "the rest": 3}, "shares_of_the_lowest_empty_state_percent": {"Ba 5d": 48, "Ta 5d": 44, "O 2p": 6, "the rest": 2}}, "structure": {"cell": {"a": 10.234, "b": 6.029, "c": 16.172, "beta": 90.5}, "sites": [["Ba", "4a", 0, 0, 0], ["Ba", "4e", 0, 0.0138, 0.25], ["Ba", "8f", 0.165, 0.4863, 0.6138], ["Ta", "8f", 0.1683, 0.4869, 0.831], ["O", "4e", 0, 0.4771, 0.25], ["O", "8f", 0.0696, 0.2538, 0.8806], ["O", "8f", 0.1138, 0.2891, 0.4042], ["O", "8f", 0.173, 0.0784, 0.1131], ["O", "8f", 0.2409, 0.2211, 0.7435]], "relaxed_in": "r²SCAN", "starting_structure": "a calculated one from the Alexandria database"}, "ground_state": {"method": "r²SCAN", "program": "our DFT code", "energy_above_hull_meV_per_atom": 20, "magnetic_order": "none"}, "notes_on_the_results": {"notes": ["The highest energy at which Ba 5p holds most of the states is −9.94 eV, and the next band begins 5.80 eV above that.", "The remaining notes are on the crystal's structure and ground state.", "The crystal lies 20 meV per atom above another structure of this formula, one from the Materials Project in space group P6_3/m."]}, "run_times": {"this_property": ["Our DFT code, r²SCAN single point with density of states, 2 runs (30 atoms, 75 k-points, 484-point k-mesh for the density of states): 1.7 to 2.0 min each on 16 vCPUs (AMD EPYC).", "Of these, the runs added for the analysis of the shells (methods run: r²SCAN) used 27 vCPU-minutes.", "Of these, the runs added for the analysis of the band edges (methods run: r²SCAN) used 33 vCPU-minutes.", "A calculation may also rest on runs that weren't added for it."]}}